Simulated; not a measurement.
{"series": "A radical breaks one of a surface atom's bonds (the etchant: X; the surface: Si(100)-(2×1), with one H on each dimer atom; the site: 1; the bond: to *Si (a back bond); the atom's end groups: X₃; the atom's bonds to the solid: 1; the atom that the radical attacks: the reacting one; the earlier steps: 2 × HX)", "what_changes": "the halogen X", "about": "These values are gathered from the members' own records, and the series may have further members that aren't given here. A pair of members is compared in the methods that have both. The methods disagree on it if two put it in opposite orders, each by more than any stated margin, and it's otherwise too close to tell if one is within that margin. Signs are counted likewise. A percentage is null where the mean size is within the margin. Agreement between methods doesn't show that they're right.", "quantities": [{"quantity": "the barrier from the lowest earlier minimum on the surface to the saddle, in eV", "methods_and_checks": [{"for": ["F"], "about": "Plane-wave PAW DFT on slabs in the DFT code, with no zero-point terms. A learned potential proposed the structures, r²SCAN+rVV10 converged them, and any other method is a single point on those. For five abstractions of H from silanes and germane by H or Br atoms in the gas, whose measured activation energies are 0.03 to 0.22 eV, r²SCAN+rVV10 and HSE06-D3(BJ) gave no barrier, and CCSD(T) on r²SCAN+rVV10's paths was 67% too low, so all missed our mark. The highest step of one atom's removal didn't predict the measured activation energies of eight whole etches of Si and SiO₂, and missed our mark. Three of those, all by halogens or their atoms, had a stage for which no path to a stable product was found, and the other five were off by 0.8 eV on average (about 80%). RPBE has no dispersion term, so can put a state that dispersion binds, as it does a large adsorbed molecule, far too high. The methods' agreement is therefore also counted without it."}, {"for": ["Cl", "Br", "I"], "about": "Plane-wave PAW DFT on slabs in the DFT code, with no zero-point terms. A learned potential proposed the structures, r²SCAN+rVV10 converged them, and any other method is a single point on those. For five abstractions of H from silanes and germane by H or Br atoms in the gas, whose measured activation energies are 0.03 to 0.22 eV, r²SCAN+rVV10 and HSE06-D3(BJ) gave no barrier, and CCSD(T) on r²SCAN+rVV10's paths was 67% too low, so all missed our mark. The highest step of one atom's removal didn't predict the measured activation energies of eight whole etches of Si and SiO₂, and missed our mark. Three of those, all by halogens or their atoms, had a stage for which no path to a stable product was found, and the other five were off by 0.8 eV on average (about 80%). RPBE has no dispersion term, so can put a state that dispersion binds, as it does a large adsorbed molecule, far too high. The methods' agreement is therefore also counted without it. A value “on a cluster” is a hybrid's on the slab, corrected to the named method on a cluster that is cut from it, and so isn't independent of that hybrid's."}], "members": [{"member": "F", "note": "A path with no barrier was found. Earlier steps left its group in a pit, and the value includes the relief of any strain there."}, {"member": "Cl", "note": "Its own record lists a doubt. Earlier steps left its group in a pit, and the value includes the relief of any strain there. Its path was found by leading the etchant in along one line, and a free one may react elsewhere first.", "r²SCAN+rVV10": 0.27, "HSE06-D3(BJ)": 0.48, "rev-vdW-DF2": 0.17, "RPBE": 0.36}, {"member": "Br", "note": "Its own record lists a doubt. Earlier steps left its group in a pit, and the value includes the relief of any strain there.", "r²SCAN+rVV10": 0.66, "HSE06-D3(BJ)": 0.87, "rev-vdW-DF2": 0.55, "RPBE": 0.73}, {"member": "I", "note": "Its own record lists a doubt. One of its states has partly filled levels, and so no true spin state. Earlier steps left its group in a pit, and the value includes the relief of any strain there.", "r²SCAN+rVV10": 1.18, "HSE06-D3(BJ)": 1.29, "rev-vdW-DF2": 0.9, "RPBE": 0.9}], "agreement": {"margin": 0.03, "all methods but RPBE": {"on_each_member's_sign": {"agree": 3, "disagree": 0}, "on_each_pair's_order": {"agree": 3, "disagree": 0}}, "all methods": {"on_each_member's_sign": {"agree": 3, "disagree": 0}, "on_each_pair's_order": {"agree": 3, "disagree": 0}}, "HSE06-D3(BJ) against r²SCAN+rVV10": {"on_each_member's_sign": {"agree": 3, "disagree": 0}, "on_each_pair's_order": {"agree": 3, "disagree": 0}, "mean_difference": 0.177, "mean_absolute_difference_as_percent_of_the_mean_size": 25.1, "mean_absolute_difference_in_changes_between_members_as_percent_of_their_mean_size": 11.0}, "rev-vdW-DF2 against r²SCAN+rVV10": {"on_each_member's_sign": {"agree": 3, "disagree": 0}, "on_each_pair's_order": {"agree": 3, "disagree": 0}, "mean_difference": -0.163, "mean_absolute_difference_as_percent_of_the_mean_size": 23.2, "mean_absolute_difference_in_changes_between_members_as_percent_of_their_mean_size": 19.8}, "RPBE against r²SCAN+rVV10": {"on_each_member's_sign": {"agree": 3, "disagree": 0}, "on_each_pair's_order": {"agree": 3, "disagree": 0}, "mean_difference": -0.04, "mean_absolute_difference_as_percent_of_the_mean_size": 20.9, "mean_absolute_difference_in_changes_between_members_as_percent_of_their_mean_size": 40.7}}}, {"quantity": "the largest rise on the whole way from the reactants to the products, any desorption included, in eV", "methods_and_checks": [{"for": ["F"], "about": "Plane-wave PAW DFT on slabs in the DFT code, with no zero-point terms. A learned potential proposed the structures, r²SCAN+rVV10 converged them, and any other method is a single point on those. For five abstractions of H from silanes and germane by H or Br atoms in the gas, whose measured activation energies are 0.03 to 0.22 eV, r²SCAN+rVV10 and HSE06-D3(BJ) gave no barrier, and CCSD(T) on r²SCAN+rVV10's paths was 67% too low, so all missed our mark. The highest step of one atom's removal didn't predict the measured activation energies of eight whole etches of Si and SiO₂, and missed our mark. Three of those, all by halogens or their atoms, had a stage for which no path to a stable product was found, and the other five were off by 0.8 eV on average (about 80%). RPBE has no dispersion term, so can put a state that dispersion binds, as it does a large adsorbed molecule, far too high. The methods' agreement is therefore also counted without it."}, {"for": ["Cl", "Br", "I"], "about": "Plane-wave PAW DFT on slabs in the DFT code, with no zero-point terms. A learned potential proposed the structures, r²SCAN+rVV10 converged them, and any other method is a single point on those. For five abstractions of H from silanes and germane by H or Br atoms in the gas, whose measured activation energies are 0.03 to 0.22 eV, r²SCAN+rVV10 and HSE06-D3(BJ) gave no barrier, and CCSD(T) on r²SCAN+rVV10's paths was 67% too low, so all missed our mark. The highest step of one atom's removal didn't predict the measured activation energies of eight whole etches of Si and SiO₂, and missed our mark. Three of those, all by halogens or their atoms, had a stage for which no path to a stable product was found, and the other five were off by 0.8 eV on average (about 80%). RPBE has no dispersion term, so can put a state that dispersion binds, as it does a large adsorbed molecule, far too high. The methods' agreement is therefore also counted without it. A value “on a cluster” is a hybrid's on the slab, corrected to the named method on a cluster that is cut from it, and so isn't independent of that hybrid's."}], "members": [{"member": "F", "note": "No saddle was found. Its own record lists a doubt. Earlier steps left its group in a pit, and the value includes the relief of any strain there.", "r²SCAN+rVV10": 0.3, "HSE06-D3(BJ)": 0.32, "rev-vdW-DF2": 0.25, "RPBE": 0.0}, {"member": "Cl", "note": "Its own record lists a doubt. Earlier steps left its group in a pit, and the value includes the relief of any strain there. Its path was found by leading the etchant in along one line, and a free one may react elsewhere first.", "r²SCAN+rVV10": 0.35, "HSE06-D3(BJ)": 0.52, "rev-vdW-DF2": 0.36, "RPBE": 0.36}, {"member": "Br", "note": "Its own record lists a doubt. Earlier steps left its group in a pit, and the value includes the relief of any strain there.", "r²SCAN+rVV10": 0.66, "HSE06-D3(BJ)": 0.87, "rev-vdW-DF2": 0.55, "RPBE": 0.73}, {"member": "I", "note": "Its own record lists a doubt. One of its states has partly filled levels, and so no true spin state. Earlier steps left its group in a pit, and the value includes the relief of any strain there.", "r²SCAN+rVV10": 1.18, "HSE06-D3(BJ)": 1.29, "rev-vdW-DF2": 0.9, "RPBE": 0.9}], "agreement": {"margin": 0.03, "all methods but RPBE": {"on_each_member's_sign": {"agree": 4, "disagree": 0}, "on_each_pair's_order": {"agree": 6, "disagree": 0}}, "all methods": {"on_each_member's_sign": {"agree": 3, "disagree": 0, "too_close_to_tell": 1}, "on_each_pair's_order": {"agree": 6, "disagree": 0}}, "HSE06-D3(BJ) against r²SCAN+rVV10": {"on_each_member's_sign": {"agree": 4, "disagree": 0}, "on_each_pair's_order": {"agree": 6, "disagree": 0}, "mean_difference": 0.128, "mean_absolute_difference_as_percent_of_the_mean_size": 20.5, "mean_absolute_difference_in_changes_between_members_as_percent_of_their_mean_size": 21.4}, "rev-vdW-DF2 against r²SCAN+rVV10": {"on_each_member's_sign": {"agree": 4, "disagree": 0}, "on_each_pair's_order": {"agree": 6, "disagree": 0}, "mean_difference": -0.107, "mean_absolute_difference_as_percent_of_the_mean_size": 18.1, "mean_absolute_difference_in_changes_between_members_as_percent_of_their_mean_size": 31.5}, "RPBE against r²SCAN+rVV10": {"on_each_member's_sign": {"agree": 3, "disagree": 0, "too_close_to_tell": 1}, "on_each_pair's_order": {"agree": 6, "disagree": 0}, "mean_difference": -0.125, "mean_absolute_difference_as_percent_of_the_mean_size": 26.5, "mean_absolute_difference_in_changes_between_members_as_percent_of_their_mean_size": 47.5}}}, {"quantity": "the saddle's energy from the gas, in eV", "methods_and_checks": [{"for": ["F"], "about": "Plane-wave PAW DFT on slabs in the DFT code, with no zero-point terms. A learned potential proposed the structures, r²SCAN+rVV10 converged them, and any other method is a single point on those. For five abstractions of H from silanes and germane by H or Br atoms in the gas, whose measured activation energies are 0.03 to 0.22 eV, r²SCAN+rVV10 and HSE06-D3(BJ) gave no barrier, and CCSD(T) on r²SCAN+rVV10's paths was 67% too low, so all missed our mark. The highest step of one atom's removal didn't predict the measured activation energies of eight whole etches of Si and SiO₂, and missed our mark. Three of those, all by halogens or their atoms, had a stage for which no path to a stable product was found, and the other five were off by 0.8 eV on average (about 80%). RPBE has no dispersion term, so can put a state that dispersion binds, as it does a large adsorbed molecule, far too high. The methods' agreement is therefore also counted without it."}, {"for": ["Cl", "Br", "I"], "about": "Plane-wave PAW DFT on slabs in the DFT code, with no zero-point terms. A learned potential proposed the structures, r²SCAN+rVV10 converged them, and any other method is a single point on those. For five abstractions of H from silanes and germane by H or Br atoms in the gas, whose measured activation energies are 0.03 to 0.22 eV, r²SCAN+rVV10 and HSE06-D3(BJ) gave no barrier, and CCSD(T) on r²SCAN+rVV10's paths was 67% too low, so all missed our mark. The highest step of one atom's removal didn't predict the measured activation energies of eight whole etches of Si and SiO₂, and missed our mark. Three of those, all by halogens or their atoms, had a stage for which no path to a stable product was found, and the other five were off by 0.8 eV on average (about 80%). RPBE has no dispersion term, so can put a state that dispersion binds, as it does a large adsorbed molecule, far too high. The methods' agreement is therefore also counted without it. A value “on a cluster” is a hybrid's on the slab, corrected to the named method on a cluster that is cut from it, and so isn't independent of that hybrid's."}], "members": [{"member": "F", "note": "A path with no barrier was found. Earlier steps left its group in a pit, and the value includes the relief of any strain there."}, {"member": "Cl", "note": "Its own record lists a doubt. Earlier steps left its group in a pit, and the value includes the relief of any strain there. Its path was found by leading the etchant in along one line, and a free one may react elsewhere first.", "r²SCAN+rVV10": -0.05, "HSE06-D3(BJ)": 0.28, "rev-vdW-DF2": -0.28, "RPBE": 0.14}, {"member": "Br", "note": "Its own record lists a doubt. Earlier steps left its group in a pit, and the value includes the relief of any strain there.", "r²SCAN+rVV10": 0.21, "HSE06-D3(BJ)": 0.47, "rev-vdW-DF2": -0.01, "RPBE": 0.48}, {"member": "I", "note": "Its own record lists a doubt. One of its states has partly filled levels, and so no true spin state. Earlier steps left its group in a pit, and the value includes the relief of any strain there.", "r²SCAN+rVV10": 0.58, "HSE06-D3(BJ)": 0.66, "rev-vdW-DF2": 0.25, "RPBE": 0.78}], "agreement": {"margin": 0.03, "all methods but RPBE": {"on_each_member's_sign": {"agree": 1, "disagree": 1, "too_close_to_tell": 1}, "on_each_pair's_order": {"agree": 3, "disagree": 0}}, "all methods": {"on_each_member's_sign": {"agree": 1, "disagree": 1, "too_close_to_tell": 1}, "on_each_pair's_order": {"agree": 3, "disagree": 0}}, "HSE06-D3(BJ) against r²SCAN+rVV10": {"on_each_member's_sign": {"agree": 2, "disagree": 1}, "on_each_pair's_order": {"agree": 3, "disagree": 0}, "mean_difference": 0.223, "mean_absolute_difference_as_percent_of_the_mean_size": 79.8, "mean_absolute_difference_in_changes_between_members_as_percent_of_their_mean_size": 39.7}, "rev-vdW-DF2 against r²SCAN+rVV10": {"on_each_member's_sign": {"agree": 2, "disagree": 0, "too_close_to_tell": 1}, "on_each_pair's_order": {"agree": 3, "disagree": 0}, "mean_difference": -0.26, "mean_absolute_difference_as_percent_of_the_mean_size": 92.9, "mean_absolute_difference_in_changes_between_members_as_percent_of_their_mean_size": 17.5}, "RPBE against r²SCAN+rVV10": {"on_each_member's_sign": {"agree": 2, "disagree": 1}, "on_each_pair's_order": {"agree": 3, "disagree": 0}, "mean_difference": 0.22, "mean_absolute_difference_as_percent_of_the_mean_size": 78.6, "mean_absolute_difference_in_changes_between_members_as_percent_of_their_mean_size": 12.7}}}, {"quantity": "the reaction energy, in eV", "methods_and_checks": [{"for": ["F"], "about": "Plane-wave PAW DFT on slabs in the DFT code, with no zero-point terms. A learned potential proposed the structures, r²SCAN+rVV10 converged them, and any other method is a single point on those. For five abstractions of H from silanes and germane by H or Br atoms in the gas, whose measured activation energies are 0.03 to 0.22 eV, r²SCAN+rVV10 and HSE06-D3(BJ) gave no barrier, and CCSD(T) on r²SCAN+rVV10's paths was 67% too low, so all missed our mark. The highest step of one atom's removal didn't predict the measured activation energies of eight whole etches of Si and SiO₂, and missed our mark. Three of those, all by halogens or their atoms, had a stage for which no path to a stable product was found, and the other five were off by 0.8 eV on average (about 80%). RPBE has no dispersion term, so can put a state that dispersion binds, as it does a large adsorbed molecule, far too high. The methods' agreement is therefore also counted without it."}, {"for": ["Cl", "Br", "I"], "about": "Plane-wave PAW DFT on slabs in the DFT code, with no zero-point terms. A learned potential proposed the structures, r²SCAN+rVV10 converged them, and any other method is a single point on those. For five abstractions of H from silanes and germane by H or Br atoms in the gas, whose measured activation energies are 0.03 to 0.22 eV, r²SCAN+rVV10 and HSE06-D3(BJ) gave no barrier, and CCSD(T) on r²SCAN+rVV10's paths was 67% too low, so all missed our mark. The highest step of one atom's removal didn't predict the measured activation energies of eight whole etches of Si and SiO₂, and missed our mark. Three of those, all by halogens or their atoms, had a stage for which no path to a stable product was found, and the other five were off by 0.8 eV on average (about 80%). RPBE has no dispersion term, so can put a state that dispersion binds, as it does a large adsorbed molecule, far too high. The methods' agreement is therefore also counted without it. A value “on a cluster” is a hybrid's on the slab, corrected to the named method on a cluster that is cut from it, and so isn't independent of that hybrid's."}], "members": [{"member": "F", "note": "Its own record lists a doubt. Earlier steps left its group in a pit, and the value includes the relief of any strain there.", "r²SCAN+rVV10": -4.21, "HSE06-D3(BJ)": -3.98, "rev-vdW-DF2": -4.33, "RPBE": -4.67}, {"member": "Cl", "note": "Its own record lists a doubt. Earlier steps left its group in a pit, and the value includes the relief of any strain there.", "r²SCAN+rVV10": -2.29, "HSE06-D3(BJ)": -1.94, "rev-vdW-DF2": -2.17, "RPBE": -3.11}, {"member": "Br", "note": "Its own record lists a doubt. Earlier steps left its group in a pit, and the value includes the relief of any strain there.", "r²SCAN+rVV10": -1.65, "HSE06-D3(BJ)": -1.22, "rev-vdW-DF2": -1.53, "RPBE": -2.59}, {"member": "I", "note": "Its own record lists a doubt. One of its states has partly filled levels, and so no true spin state. Earlier steps left its group in a pit, and the value includes the relief of any strain there.", "r²SCAN+rVV10": -1.03, "HSE06-D3(BJ)": -0.52, "rev-vdW-DF2": -0.95, "RPBE": -2.2}], "agreement": {"margin": 0.03, "all methods but RPBE": {"on_each_member's_sign": {"agree": 4, "disagree": 0}, "on_each_pair's_order": {"agree": 6, "disagree": 0}}, "all methods": {"on_each_member's_sign": {"agree": 4, "disagree": 0}, "on_each_pair's_order": {"agree": 6, "disagree": 0}}, "HSE06-D3(BJ) against r²SCAN+rVV10": {"on_each_member's_sign": {"agree": 4, "disagree": 0}, "on_each_pair's_order": {"agree": 6, "disagree": 0}, "mean_difference": 0.38, "mean_absolute_difference_as_percent_of_the_mean_size": 16.6, "mean_absolute_difference_in_changes_between_members_as_percent_of_their_mean_size": 9.0}, "rev-vdW-DF2 against r²SCAN+rVV10": {"on_each_member's_sign": {"agree": 4, "disagree": 0}, "on_each_pair's_order": {"agree": 6, "disagree": 0}, "mean_difference": 0.05, "mean_absolute_difference_as_percent_of_the_mean_size": 4.8, "mean_absolute_difference_in_changes_between_members_as_percent_of_their_mean_size": 7.5}, "RPBE against r²SCAN+rVV10": {"on_each_member's_sign": {"agree": 4, "disagree": 0}, "on_each_pair's_order": {"agree": 6, "disagree": 0}, "mean_difference": -0.847, "mean_absolute_difference_as_percent_of_the_mean_size": 36.9, "mean_absolute_difference_in_changes_between_members_as_percent_of_their_mean_size": 22.1}}}, {"quantity": "the adsorption energy, in eV", "methods_and_checks": ["Plane-wave PAW DFT on slabs in the DFT code, with no zero-point terms. A learned potential proposed the structures, r²SCAN+rVV10 converged them, and any other method is a single point on those. For five abstractions of H from silanes and germane by H or Br atoms in the gas, whose measured activation energies are 0.03 to 0.22 eV, r²SCAN+rVV10 and HSE06-D3(BJ) gave no barrier, and CCSD(T) on r²SCAN+rVV10's paths was 67% too low, so all missed our mark. The highest step of one atom's removal didn't predict the measured activation energies of eight whole etches of Si and SiO₂, and missed our mark. Three of those, all by halogens or their atoms, had a stage for which no path to a stable product was found, and the other five were off by 0.8 eV on average (about 80%). RPBE has no dispersion term, so can put a state that dispersion binds, as it does a large adsorbed molecule, far too high. The methods' agreement is therefore also counted without it. A value “on a cluster” is a hybrid's on the slab, corrected to the named method on a cluster that is cut from it, and so isn't independent of that hybrid's."], "members": [{"member": "Cl", "note": "Its own record lists a doubt. Earlier steps left its group in a pit, and the value includes the relief of any strain there.", "r²SCAN+rVV10": -0.32, "CCSD(T) on a cluster": -0.1, "HSE06-D3(BJ)": -0.2, "rev-vdW-DF2": -0.44, "RPBE": -0.21, "ωB97M-V on a cluster": -0.16}, {"member": "Br", "note": "Its own record lists a doubt. Earlier steps left its group in a pit, and the value includes the relief of any strain there.", "r²SCAN+rVV10": -0.44, "CCSD(T) on a cluster": -0.24, "HSE06-D3(BJ)": -0.4, "rev-vdW-DF2": -0.56, "RPBE": -0.25, "ωB97M-V on a cluster": -0.26}, {"member": "I", "note": "Its own record lists a doubt. One of its states has partly filled levels, and so no true spin state. Earlier steps left its group in a pit, and the value includes the relief of any strain there.", "r²SCAN+rVV10": -0.59, "HSE06-D3(BJ)": -0.63, "rev-vdW-DF2": -0.65, "RPBE": -0.13, "ωB97M-V on a cluster": -0.36}], "agreement": {"margin": 0.03, "all methods but CCSD(T) on a cluster and RPBE and ωB97M-V on a cluster": {"on_each_member's_sign": {"agree": 3, "disagree": 0}, "on_each_pair's_order": {"agree": 3, "disagree": 0}}, "all methods": {"on_each_member's_sign": {"agree": 3, "disagree": 0}, "on_each_pair's_order": {"agree": 1, "disagree": 2}}, "HSE06-D3(BJ) against r²SCAN+rVV10": {"on_each_member's_sign": {"agree": 3, "disagree": 0}, "on_each_pair's_order": {"agree": 3, "disagree": 0}, "mean_difference": 0.04, "mean_absolute_difference_as_percent_of_the_mean_size": 14.8, "mean_absolute_difference_in_changes_between_members_as_percent_of_their_mean_size": 59.3}, "rev-vdW-DF2 against r²SCAN+rVV10": {"on_each_member's_sign": {"agree": 3, "disagree": 0}, "on_each_pair's_order": {"agree": 3, "disagree": 0}, "mean_difference": -0.1, "mean_absolute_difference_as_percent_of_the_mean_size": 22.2, "mean_absolute_difference_in_changes_between_members_as_percent_of_their_mean_size": 22.2}, "RPBE against r²SCAN+rVV10": {"on_each_member's_sign": {"agree": 3, "disagree": 0}, "on_each_pair's_order": {"agree": 1, "disagree": 2}, "mean_difference": 0.253, "mean_absolute_difference_as_percent_of_the_mean_size": 56.3, "mean_absolute_difference_in_changes_between_members_as_percent_of_their_mean_size": 129.6}, "ωB97M-V on a cluster against r²SCAN+rVV10": {"on_each_member's_sign": {"agree": 3, "disagree": 0}, "on_each_pair's_order": {"agree": 3, "disagree": 0}, "mean_difference": 0.19, "mean_absolute_difference_as_percent_of_the_mean_size": 42.2, "mean_absolute_difference_in_changes_between_members_as_percent_of_their_mean_size": 25.9}, "CCSD(T) on a cluster against r²SCAN+rVV10": {"on_each_member's_sign": {"agree": 2, "disagree": 0}, "on_each_pair's_order": {"agree": 1, "disagree": 0}, "mean_difference": 0.21, "mean_absolute_difference_as_percent_of_the_mean_size": 55.3, "mean_absolute_difference_in_changes_between_members_as_percent_of_their_mean_size": 16.7}}}]}